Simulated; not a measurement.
{"formula": "PdAu8Zn2", "space_group": "C2/m", "property": "optical response and colour of a metal", "method": {"name": "r²SCAN", "program": "dft", "known_error": "In our tests on 21 metals, its reflectance near 633 nm missed the measured one by 4 percentage points in the median, but by 19 to 28 in copper, TiN and AuAl₂, and in an earlier test by 38 in VN."}, "notes": ["The spectrum is that of independent particles, without local fields or spin–orbit coupling. The free electrons' damping isn't calculated, but taken as 0.1 eV. The transitions between bands are smeared by 0.1 eV, and their lifetimes, which would smooth peaks and dips, are left out.", "A reflectance is a flat surface's at normal incidence, and the colour is that of its mirror reflection in daylight. They and ε are means over polarisations. The film is free-standing and has that mean ε, and the sunlight is AM1.5G. The sphere is far smaller than the wavelength, and a value for a range is a mean over photon energy.", "r²SCAN puts the filled d bands of Au too high, so any transitions from them begin too low, in a true metal by some tenths of an eV.", "The lowest plasmon is taken as the first energy at which ε₁ rises through zero with an ε₂ under 2, or under 5 if that zero is sharp."], "values": {"unscreened_plasma_energy_of_free_electrons_eV": 7.43, "least_unscreened_plasma_energy_over_polarisations_eV": 7.1, "polarisation_of_plasmon_and_onset": "none, as they are those of the mean ε", "lowest_plasmon_eV": null, "interband_onset_eV": null, "reflectance_percent": {"450 nm": 51, "550 nm": 63, "633 nm": 71, "650 nm": 73}, "permittivity_at_633_nm": {"ε1": -11, "ε2": 9.2}, "interband_ε2": {"0.5 eV": 73, "0.75 eV": 36, "1 eV": 19, "1.25 eV": 9.6, "1.5 eV": 7.3, "2 eV": 8.4, "3 eV": 7.8, "5 eV": 5.1}, "plasmonic_quality_−ε1/ε2_at_633_nm": 1.2, "colour_CIELAB": {"L*": 84, "a*": 2, "b*": 11, "C*": 11}, "sunlight_absorbed_by_an_opaque_piece_percent": 24, "daylight_through_a_10_nm_film_percent": 39, "width_of_hyperbolic_range_eV": 0.0, "absorption_of_a_small_sphere_in_water_um2_per_um3": {"400 to 700 nm": 27, "700 to 1350 nm": 2.4}, "mean_interband_ε2_from_800_to_2500_nm": 25}, "structure": {"cell": {"a": 14.418, "b": 4.071, "c": 6.545, "beta": 107.85}, "sites": [["Pd", "2a", 0, 0, 0], ["Au", "4i", 0.1012, 0, 0.4613], ["Au", "4i", 0.1794, 0, 0.9176], ["Au", "4i", 0.3545, 0, 0.7935], ["Au", "4i", 0.4563, 0, 0.27], ["Zn", "4i", 0.2768, 0, 0.3479]], "relaxed_in": "r²SCAN", "starting_structure": "a calculated one from the Alexandria database"}, "ground_state": {"method": "r²SCAN", "program": "dft", "energy_above_hull_meV_per_atom": 36, "magnetic_order": "none"}, "notes_on_the_results": {"notes": ["The free electrons' plasma energy is 7.43 eV (7.8 along b, 7.3 along a and 7.1 perpendicular to the ab plane). The mean ε₁ first rises through zero at 5.64 eV, but with an ε₂ of 4.5 that is too damped to count as a plasmon. With such a loss a zero counts only if its width is under a fifth of its energy, and this one's width is more than that energy. The mean ε has no plasmon up to 24 eV.", "The mean ε₂ of the transitions between bands is already over 1 at 0.3 eV, the lowest energy that is looked at, so no onset is given.", "At 633 nm, depending on the polarisation, the reflectance runs from 69 to 74%, a contrast of 5 points.", "The absorption of a small sphere of it in water has no strong, clear peak between 0.5 and 5 eV, but rises to 81 μm² per μm³ by 5 eV. The sphere's plasmon needs ε₁ near −3.5 and a small ε₂.", "From 5.60 eV to 5.68 eV, ε₁ is negative for one polarisation and positive for another. But to count as hyperbolic it has to be larger in size than ε₂ in both, and no such range is 0.05 eV wide. Within that stretch it comes nearest at 5.65 eV, where ε is −0.05 + 4.4i at 39° from a and 0.05 + 4.6i along b."]}, "run_times": {"this_property": ["r²SCAN single point with independent-particle optics (11 atoms, 384 k-points, 159 bands, k·p interpolation between the k-points): 50 s on 16 vCPUs (AMD EPYC)."]}}